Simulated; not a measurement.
{"material": "amorphous SiO₂/largely crystalline HfO₂ with an oxide layer of 75% Ba and 25% Sc", "family": "dipole layers between amorphous silica and largely crystalline hafnia", "design": {"dopant": "Ba", "codopant": "Sc", "share": 25}, "added_cations_1e14_per_cm2": {"Ba": 5.44, "Sc": 1.81}, "method": "Learned potentials made this structure. NEP89 quenched the two films, and PET-MAD relaxed them, and then, with every mass set to 25 u, melted the middle of the stack at 5000 K, held it at 3200 K for 4.5 ps, cooled it to 1400 K in 9 ps and then to 100 K, and relaxed it. r²SCAN at 500 eV (PAW, Γ point, dipole correction) then relaxed it for up to 12 steps, towards 0.12 eV/Å. Atoms tagged 0 stayed where the potentials put them, and those tagged 2 moved as one body. The undoped stacks' and crystalline oxides' values were calculated beforehand in the DFT code, with the same PAW files. A threshold shift is the vacuum step of a blank, which is the same stack with a layer of HfO₂, less this stack's.", "check_against_measurements": "This method missed its check: for six elements, differences between mean shifts were 0.32 V off, where 0.25 was allowed and predicting no change gives 0.44. That supports a large change's direction, and not its size. The other quantities are unchecked. No measured shift was compared for Ba. Measured with Sc alone, in other stacks: −0.05 V for a whole film of its oxide, with fixed charge taken out (Adachi et al., ECS Transactions 11(4), 157, 2007).", "limits": "There is no silicon channel, gate metal or fixed charge, and the layer was put at the interface by hand. The potentials have no explicit long-range electrostatics. PET-MAD's energies favour large dipoles more than r²SCAN's do, so it probably exaggerates differences between layers. The slab's free faces can set its gap. The melt's height is fixed by an assumed volume for each oxide, which the added thickness mostly repeats.", "note": "This is one small glass. Its step scatters from glass to glass by 0.6 to 1.2 V, depending on the layer, so only the mean of many is a prediction. A state's shares are as the DFT code divides it among the atoms, and another division would give other shares.", "zero_of_the_shifts": "The blank only adds HfO₂ to HfO₂, which should shift nothing, yet its vacuum step lies 0.26 ± 0.05 V from that of the stack with no layer, for an unknown cause. So the zero of these shifts is unsure by about that much, and those from the blank were mostly more negative than the measured ones.", "threshold_shift_of_all_cells_V": {"mean": -1.13, "standard_error": 0.088, "cells": 126, "mean_from_the_stack_with_no_layer": -0.873}, "r2SCAN": {"vacuum_step_hafnia_less_silica_eV": 0.022, "slab_gap_eV": 4.249, "highest_filled_state_shares": {"O": 0.95, "Si": 0.0, "Hf": 0.03, "Ba": 0.01, "Sc": 0.01}, "lowest_empty_state_shares": {"O": 0.49, "Si": 0.02, "Hf": 0.4, "Ba": 0.06, "Sc": 0.04}, "threshold_shift_V": -1.799, "largest_force_left_eV_per_angstrom": 0.119, "dopants": {"Ba": {"effective_coordination_number": 6.32, "oxygen_bond_angstrom": 2.711, "share_of_its_oxygens_on_Si": 0.6, "share_of_its_oxygens_on_Hf": 0.57}, "Sc": {"effective_coordination_number": 4.72, "oxygen_bond_angstrom": 2.093, "share_of_its_oxygens_on_Si": 0.36, "share_of_its_oxygens_on_Hf": 0.82}}, "Si_O_Si_bridges": 40, "oxygens_on_one_Si": 16, "O_O_bonds": 0}, "structure_from_the_learned_potentials": {"cell_angstrom": [10.5, 10.5, 30.0], "elements": "O O Si O Si Si Si O O O O Si O O O O O O O Si O Si O Si O Si Si O O Si O Si O O O O O Si O O Si O Si Si O O Si O O O O Si Si O O O Si O Si O O O O O O O O Si O Si Si O O O O O Hf O O Hf Hf Hf O O Hf O O O O O Hf O O Hf Hf Hf Hf O O O O O Hf O Hf O O O Hf O O O O O O O Hf Hf Hf Hf Hf O Hf Hf O O O O O O Hf O O Hf O O O Hf O O Hf O O O Ba O O Sc O O Ba Ba Ba Sc O O Ba O Ba O O", "tags": "10101110010010010110101010010010010000111011101000000100111001110110001011212111111121122221121212111121122121122222111111212111111121111221111111111111111111111", "positions_angstrom": [[3.397, 1.4, 10.104], [4.858, 1.587, 7.701], [4.907, 6.727, 9.597], [4.294, 5.002, 6.78], [9.516, 0.456, 13.61], [3.224, 2.264, 11.514], [10.158, 2.931, 14.974], [9.667, 4.363, 6.184], [8.791, 8.791, 8.327], [10.359, 7.465, 13.013], [9.619, 6.216, 7.847], [8.195, 3.984, 6.805], [3.152, 1.3, 12.814], [8.882, 0.385, 5.233], [7.023, 5.058, 6.449], [9.896, 2.038, 13.648], [2.601, 3.229, 5.968], [4.232, 5.564, 10.549], [7.288, 9.473, 10.768], [2.325, 1.642, 6.069], [4.378, 5.757, 15.551], [7.65, 1.052, 6.079], [6.375, 8.308, 13.122], [9.894, 7.629, 8.584], [5.649, 7.678, 10.626], [5.708, 5.776, 7.037], [1.197, 8.036, 6.308], [10.453, 5.426, 11.557], [0.794, 8.129, 7.905], [0.125, 5.529, 6.754], [6.1, 5.03, 12.508], [8.999, 10.402, 8.333], [2.305, 1.253, 7.672], [6.25, 3.806, 15.514], [0.942, 1.291, 5.326], [7.701, 0.554, 7.631], [5.988, 5.991, 8.624], [3.509, 1.893, 8.579], [8.489, 0.505, 12.342], [8.137, 7.069, 11.651], [5.318, 4.498, 11.239], [0.524, 9.231, 5.456], [6.864, 8.134, 11.616], [4.689, 4.172, 15.648], [2.757, 1.285, 15.46], [8.339, 3.732, 8.402], [3.742, 1.756, 14.291], [3.242, 3.494, 8.588], [4.696, 9.592, 7.145], [5.389, 7.23, 6.375], [7.774, 2.646, 6.026], [4.857, 0.524, 6.444], [4.173, 8.086, 7.052], [8.649, 3.365, 11.013], [3.883, 7.493, 8.546], [3.593, 0.827, 5.46], [7.591, 3.159, 9.878], [4.358, 6.152, 18.327], [9.79, 6.867, 11.609], [1.544, 5.079, 7.414], [6.196, 0.616, 5.545], [6.217, 3.965, 9.989], [4.599, 3.115, 11.714], [10.17, 7.571, 10.163], [0.556, 6.672, 5.687], [9.317, 0.421, 9.821], [0.936, 3.842, 14.81], [10.387, 0.167, 5.813], [2.803, 8.039, 6.192], [2.924, 4.26, 7.183], [8.016, 0.386, 10.814], [10.269, 0.291, 7.423], [5.169, 2.77, 21.314], [8.508, 1.113, 21.967], [6.122, 4.562, 22.944], [5.13, 0.774, 18.569], [1.848, 6.308, 23.92], [5.065, 6.305, 21.446], [0.053, 1.949, 16.26], [1.535, 6.884, 20.204], [7.612, 3.62, 17.102], [3.142, 6.791, 16.94], [9.505, 6.555, 18.983], [8.458, 8.001, 21.86], [9.533, 1.06, 23.698], [7.91, 2.966, 20.314], [0.084, 1.689, 19.958], [6.121, 1.062, 22.951], [8.319, 2.81, 24.045], [3.177, 8.06, 23.882], [7.01, 6.314, 22.325], [6.143, 3.854, 18.523], [3.169, 1.341, 20.252], [1.848, 9.806, 23.924], [4.059, 8.078, 22.022], [7.011, 2.811, 22.326], [4.424, 2.624, 18.892], [8.317, 6.304, 24.041], [9.376, 9.927, 18.604], [6.743, 8.067, 18.797], [8.57, 0.159, 14.935], [2.243, 2.458, 18.33], [9.534, 4.56, 23.685], [9.932, 6.885, 15.747], [9.418, 0.356, 16.726], [3.173, 1.058, 23.871], [0.096, 2.802, 22.982], [1.798, 5.086, 16.873], [7.011, 9.812, 22.329], [8.589, 4.628, 21.99], [2.563, 6.317, 21.989], [8.316, 9.806, 24.051], [0.095, 6.307, 22.985], [0.095, 9.806, 22.993], [6.12, 8.062, 22.952], [0.808, 4.555, 24.758], [4.13, 4.54, 21.972], [4.063, 0.972, 22.023], [8.687, 1.165, 19.817], [9.083, 4.704, 19.998], [6.249, 6.06, 18.624], [7.61, 9.978, 20.385], [9.533, 8.06, 23.694], [1.686, 2.924, 20.206], [3.175, 4.562, 23.87], [7.432, 5.951, 20.306], [0.627, 4.796, 20.258], [2.748, 9.814, 22.144], [2.323, 7.665, 15.062], [7.394, 5.688, 17.074], [0.507, 8.34, 14.778], [5.121, 9.758, 21.253], [0.807, 1.06, 24.767], [8.773, 8.32, 19.787], [0.355, 9.558, 16.379], [8.765, 3.68, 15.305], [1.462, 7.156, 18.164], [1.847, 2.807, 23.918], [0.806, 8.054, 24.765], [0.264, 8.306, 20.451], [0.003, 5.852, 17.302], [3.404, 4.159, 20.06], [3.189, 8.09, 20.126], [2.595, 2.865, 22.094], [7.522, 6.212, 14.359], [3.995, 8.66, 17.338], [5.212, 1.138, 14.361], [5.116, 9.332, 18.942], [2.021, 3.279, 11.507], [9.421, 4.17, 18.013], [2.066, 5.329, 13.102], [0.302, 3.669, 9.861], [4.58, 9.255, 14.767], [2.091, 2.985, 16.419], [8.164, 1.676, 17.794], [3.8, 3.442, 14.438], [7.02, 2.614, 13.286], [7.079, 1.572, 10.197], [1.754, 10.063, 18.728], [4.096, 3.404, 16.954], [0.256, 9.99, 13.58]]}, "structure_after_r2SCAN": {"cell_angstrom": [10.5, 10.5, 30.0], "elements": "O O Si O Si Si Si O O O O Si O O O O O O O Si O Si O Si O Si Si O O Si O Si O O O O O Si O O Si O Si Si O O Si O O O O Si Si O O O Si O Si O O O O O O O O Si O Si Si O O O O O Hf O O Hf Hf Hf O O Hf O O O O O Hf O O Hf Hf Hf Hf O O O O O Hf O Hf O O O Hf O O O O O O O Hf Hf Hf Hf Hf O Hf Hf O O O O O O Hf O O Hf O O O Hf O O Hf O O O Ba O O Sc O O Ba Ba Ba Sc O O Ba O Ba O O", "tags": "10101110010010010110101010010010010000111011101000000100111001110110001011212111111121122221121212111121122121122222111111212111111121111221111111111111111111111", "positions_angstrom": [[3.4, 1.471, 10.135], [4.858, 1.587, 7.701], [4.924, 6.759, 9.589], [4.294, 5.002, 6.78], [9.431, 0.783, 13.569], [3.245, 2.389, 11.531], [10.096, 3.297, 14.911], [9.667, 4.363, 6.184], [8.791, 8.791, 8.327], [10.483, 7.772, 12.917], [9.619, 6.216, 7.847], [8.195, 3.984, 6.805], [3.164, 1.485, 12.881], [8.882, 0.385, 5.233], [7.023, 5.058, 6.449], [9.803, 2.369, 13.607], [2.601, 3.229, 5.968], [4.216, 5.623, 10.531], [7.23, 9.618, 10.754], [2.325, 1.642, 6.069], [4.311, 6.144, 15.442], [7.65, 1.052, 6.079], [6.306, 8.497, 13.076], [9.894, 7.629, 8.584], [5.681, 7.733, 10.582], [5.708, 5.776, 7.037], [1.197, 8.036, 6.308], [10.328, 5.528, 11.759], [0.794, 8.129, 7.905], [0.125, 5.529, 6.754], [6.1, 5.194, 12.452], [8.999, 10.402, 8.333], [2.305, 1.253, 7.672], [6.203, 4.212, 15.505], [0.942, 1.291, 5.326], [7.701, 0.554, 7.631], [5.988, 5.991, 8.624], [3.509, 1.893, 8.579], [8.396, 0.748, 12.309], [8.155, 7.284, 11.694], [5.321, 4.583, 11.226], [0.524, 9.231, 5.456], [6.838, 8.277, 11.595], [4.636, 4.568, 15.587], [2.67, 1.714, 15.499], [8.339, 3.732, 8.402], [3.7, 2.089, 14.344], [3.242, 3.494, 8.588], [4.696, 9.592, 7.145], [5.389, 7.23, 6.375], [7.774, 2.646, 6.026], [4.857, 0.524, 6.444], [4.173, 8.086, 7.052], [8.61, 3.41, 11.011], [3.883, 7.493, 8.546], [3.593, 0.827, 5.46], [7.569, 3.221, 9.858], [4.335, 6.628, 18.23], [9.792, 7.02, 11.662], [1.544, 5.079, 7.414], [6.196, 0.616, 5.545], [6.211, 4.044, 9.977], [4.654, 3.186, 11.718], [10.202, 7.536, 10.144], [0.556, 6.672, 5.687], [9.294, 0.451, 9.815], [0.881, 4.191, 14.727], [10.387, 0.167, 5.813], [2.803, 8.039, 6.192], [2.924, 4.26, 7.183], [7.974, 0.523, 10.784], [10.269, 0.291, 7.423], [5.142, 3.324, 21.249], [8.46, 1.663, 21.913], [6.091, 5.12, 22.882], [5.038, 1.273, 18.51], [1.816, 6.866, 23.859], [5.046, 6.861, 21.364], [-0.014, 2.336, 16.213], [1.56, 7.399, 20.132], [7.567, 4.062, 17.092], [3.104, 7.236, 16.858], [9.443, 7.082, 18.878], [8.43, 8.542, 21.803], [9.501, 1.618, 23.636], [7.89, 3.506, 20.251], [0.047, 2.223, 19.951], [6.089, 1.62, 22.889], [8.287, 3.368, 23.983], [3.146, 8.618, 23.82], [6.979, 6.872, 22.264], [6.1, 4.352, 18.481], [3.13, 1.898, 20.211], [1.816, 10.364, 23.862], [4.041, 8.642, 21.968], [6.98, 3.369, 22.264], [4.368, 3.125, 18.849], [8.285, 6.862, 23.979], [9.384, 10.43, 18.578], [6.695, 8.582, 18.709], [8.48, 0.527, 14.897], [2.158, 2.982, 18.312], [9.503, 5.118, 23.624], [9.891, 7.288, 15.656], [9.348, 0.764, 16.685], [3.142, 1.616, 23.81], [0.064, 3.36, 22.92], [1.736, 5.542, 16.766], [6.979, 10.37, 22.267], [8.557, 5.183, 21.927], [2.554, 6.876, 21.931], [8.285, 10.364, 23.99], [0.064, 6.865, 22.923], [0.063, 10.364, 22.932], [6.089, 8.62, 22.891], [0.776, 5.113, 24.696], [4.097, 5.1, 21.915], [4.039, 1.529, 21.974], [8.665, 1.691, 19.776], [9.053, 5.252, 19.945], [6.22, 6.566, 18.567], [7.598, 10.499, 20.331], [9.501, 8.618, 23.632], [1.643, 3.465, 20.182], [3.144, 5.12, 23.808], [7.418, 6.518, 20.247], [0.589, 5.355, 20.197], [2.721, 10.367, 22.084], [2.311, 8.088, 14.986], [7.354, 6.151, 17.024], [0.488, 8.721, 14.706], [5.096, 10.315, 21.194], [0.776, 1.618, 24.706], [8.744, 8.828, 19.743], [0.266, 9.955, 16.3], [8.712, 4.06, 15.257], [1.452, 7.608, 18.093], [1.815, 3.365, 23.857], [0.775, 8.612, 24.704], [0.25, 8.78, 20.378], [-0.04, 6.329, 17.254], [3.355, 4.71, 20.007], [3.199, 8.65, 20.038], [2.577, 3.421, 22.046], [7.487, 6.496, 14.369], [3.956, 9.118, 17.232], [5.17, 1.483, 14.496], [5.034, 9.81, 18.856], [2.083, 3.452, 11.505], [9.382, 4.656, 17.966], [2.111, 5.652, 13.098], [0.277, 3.874, 9.984], [4.572, 9.578, 14.665], [2.006, 3.435, 16.397], [8.124, 2.14, 17.746], [3.794, 3.781, 14.37], [6.992, 2.869, 13.362], [7.048, 1.652, 10.075], [1.724, 10.599, 18.672], [4.021, 3.855, 16.904], [0.18, 10.337, 13.498]]}, "run_times": ["melt and quench of 2 cells with the learned potential PET-MAD, 64 runs (161 atoms): 2,143 to 4,355 s each on 4 vCPUs (AMD EPYC, Intel Xeon).", "r²SCAN relaxation, 127 runs (161 atoms): 105 to 1,159 s each on 16 vCPUs (AMD EPYC, Intel Xeon).", "HSE06 single point, 4 runs (161 atoms): 403 to 1,160 s each on 16 vCPUs (AMD EPYC, Intel Xeon)."]}